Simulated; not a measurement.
{"formula": "MgPd3B", "space_group": "C2", "property": "optical response and colour of a metal", "method": {"name": "r²SCAN", "program": "dft", "known_error": "In our tests on 21 metals, its reflectance near 633 nm missed the measured one by 4 percentage points in the median, but by 19 to 28 in copper, TiN and AuAl₂, and in an earlier test by 38 in VN."}, "notes": ["The spectrum is that of independent particles, without local fields or spin–orbit coupling. The free electrons' damping isn't calculated, but taken as 0.1 eV. The transitions between bands are smeared by 0.1 eV, and their lifetimes, which would smooth peaks and dips, are left out.", "A reflectance is a flat surface's at normal incidence, and the colour is that of its mirror reflection in daylight. They and ε are means over polarisations. The film is free-standing and has that mean ε, and the sunlight is AM1.5G. The sphere is far smaller than the wavelength, and a value for a range is a mean over photon energy.", "The lowest plasmon is taken as the first energy at which ε₁ rises through zero with an ε₂ under 2, or under 5 if that zero is sharp."], "structure": {"cell": {"a": 7.883, "b": 7.977, "c": 4.469, "beta": 98.95}, "sites": [["Mg", "2a", 0, 0, 0], ["Mg", "2a", 0, 0.42, 0], ["Pd", "2b", 0, 0.2409, 0.5], ["Pd", "2b", 0, 0.6098, 0.5], ["Pd", "4c", 0.1869, 0.9269, 0.5477], ["Pd", "4c", 0.2059, 0.7022, 0.0499], ["B", "4c", 0.2389, 0.1701, 0.3949]], "relaxed_in": "r²SCAN", "starting_structure": "a calculated one from the Alexandria database"}, "values": {"unscreened_plasma_energy_of_free_electrons_eV": 3.59, "least_unscreened_plasma_energy_over_polarisations_eV": 3.06, "polarisation_of_plasmon_and_onset": "in the direction in which the crystal conducts best", "lowest_plasmon_eV": null, "interband_onset_eV": null, "reflectance_percent": {"450 nm": 49, "550 nm": 54, "633 nm": 59, "650 nm": 59}, "permittivity_at_633_nm": {"ε1": -4.8, "ε2": 19}, "interband_ε2": {"0.5 eV": 80, "0.75 eV": 47, "1 eV": 31, "1.25 eV": 29, "1.5 eV": 25, "2 eV": 18, "3 eV": 12, "5 eV": 5.4}, "plasmonic_quality_−ε1/ε2_at_633_nm": 0.25, "colour_CIELAB": {"L*": 79, "a*": 1, "b*": 5, "C*": 5}, "sunlight_absorbed_by_an_opaque_piece_percent": 41, "daylight_through_a_10_nm_film_percent": 27, "width_of_hyperbolic_range_eV": 0.0, "absorption_of_a_small_sphere_in_water_um2_per_um3": {"400 to 700 nm": 19, "700 to 1350 nm": 5.2}, "mean_interband_ε2_from_800_to_2500_nm": 39}, "ground_state": {"method": "r²SCAN", "program": "dft", "energy_above_hull_meV_per_atom": 56, "magnetic_order": "none"}, "notes_on_the_results": {"notes": ["The free electrons' plasma energy is 3.59 eV (4.4 at 19° from c, 3.1 along b and 3.1 at 28° from a). The plasmon is given for light polarised in the direction in which the crystal conducts best. That polarisation's ε₁ first rises through zero at 6.25 eV, but with an ε₂ of 4.2 that is too damped to count as a plasmon. With such a loss a zero counts only if its width is under a fifth of its energy, and this one's width is more than that energy. That polarisation has no plasmon up to 24 eV.", "For light polarised in the direction in which the crystal conducts best, the ε₂ of the transitions between bands is already over 1 at 0.3 eV, the lowest energy that is looked at, so no onset is given.", "At 633 nm, depending on the polarisation, the reflectance runs from 57 to 61%, a contrast of 4 points.", "The absorption of a small sphere of it in water has no strong, clear peak between 0.5 and 5 eV, but rises to 75 μm² per μm³ by 5 eV. The sphere's plasmon needs ε₁ near −3.5 and a small ε₂.", "From 4.78 eV to 8 eV, the highest that is looked at, ε₁ is negative for one polarisation and positive for another, and that is the widest of several such stretches. But to count as hyperbolic it has to be larger in size than ε₂ in both, and no such range is 0.05 eV wide. Within that stretch it comes nearest at 5.95 eV, where ε is −0.74 + 4.4i at 20° from a and 0.73 + 4.4i at 29° from c."]}, "run_times": {"this_property": ["r²SCAN single point with independent-particle optics (10 atoms, 500 k-points, 143 bands, k·p interpolation between the k-points): 97 s on 16 vCPUs (Intel Xeon)."]}}